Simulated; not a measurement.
{"fragment": "Ir(hfac)(CO)2", "formula": "IrC7HO4F6", "covered_by": "Si*, 12 in the cell, or 7.4 a nm²", "abbreviations": {"hfac": "hexafluoroacetylacetonate, C5HO2F6"}, "face": "Ir(111)", "about": "Part of a network of reactions for the thermal atomic layer deposition of Ir on itself. The slab was cut from the crystal at rev-vdW-DF2's lattice (a = 3.859 Å), and is 11.1 Å thick, with its lowest 67% of atoms held. In rev-vdW-DF2's tests of this slab with Cl, CO and an adatom, a finer k-mesh than the energies' moved an energy of adsorption by up to 0.02 eV (1.0%), a wider cell (where the site was the same) by 0.05 eV (2.3%), and more held layers by 0.06 eV (2.9%), where the percentages are of those energies' mean size.", "method": "Plane-wave PAW DFT in our DFT code. rev-vdW-DF2 made the structures and vibrations, from starts that learned potentials proposed, and r²SCAN+rVV10, optB88-vdW and RPBE are single points on those structures. optB88-vdW is close kin to rev-vdW-DF2, so their agreement shows little. RPBE has no dispersion, so it binds large fragments too weakly, to the slab and to each other. A star marks what is adsorbed. Energies are electronic, with no zero-point energy unless they say so. PET-MAD ran with D3 dispersion. The slab is Ir150, with its lowest 100 atoms held, in a cell of 1.61 nm² by 30 Å, with a dipole correction. Its k-mesh is 2×2 shifted for structures and 3×3 shifted for energies, which are extrapolated from a Gaussian smearing of 0.2 eV. Each energy had a search for lower electronic states. rev-vdW-DF2's also tested for a magnet, and the other methods have spin only where it found one. In a bond or a structure the slab's atoms are marked (s) and the layer's (l), and z is from the slab's highest atom under the layer alone. Atoms count as bonded within 1.22 times the sum of their covalent radii plus 0.1 Å, and hollows of different stacking aren't told apart. Wavenumbers are with the slab held still, so by the reduced mass the stretch of a bond to one of its atoms is too low, by up to about half where that atom is much the lighter. The layer is held still too, so the stretch of a heavy atom's bond to one of its light atoms can be several times too low. The layer serves as the surface. Its atoms stay near their places in the lowest arrangement found in which all touch the slab, and none of the slab's moves by over about 1.8 Å. Each energy is taken against that layer alone. Whatever the equation names is added to the whole layer. Whether such a layer would form, or last at a process's temperature, isn't tested here.", "the_layer_alone_in_rev-vdW-DF2": {"copies_by_their_bonds": {"Si to 3 Ir": 12}, "contacts_of_bonding_length_between_copies": {"Si–Si": 10}}, "known_errors": ["Against 9 binding energies of H, O and small molecules on Ru, Rh and Ir, derived from measurements, the mean absolute error was 0.33 eV (29% of the mean size) in rev-vdW-DF2, 0.49 (43%) in r²SCAN+rVV10, 0.33 (29%) in optB88-vdW and 0.29 (25%) in RPBE. In rev-vdW-DF2, all of them were too strong. RPBE's error is mostly that of NH₃ and two alkanes, which it binds too weakly or not at all. In rev-vdW-DF2, 7 differences between them of over 0.2 eV (0.61 on average) were 25% off, and 100% had the right sign. So rev-vdW-DF2 missed our pass mark (0.2 eV and 25%, with differences under 50% off and 85% right in sign). Trends between faces are barely tested. No measured case had a halogen, a precursor or a large ligand, or was on Mo or a compound.", "In all 26 whole reactions that were checked against tabulated enthalpies (of metal halides, carbonyls and RuO₄), all four methods put the way from the gaseous precursor to the film too far uphill, by a mean 1.6 to 1.9 eV a molecule (47% to 57% of the mean size). Their spread doesn't show this error, and how it's shared among the steps is unknown.", "That check is of clean faces. Among spectators only two values were checked, water's binding among O on Ru and CO's barrier to burning among O on Rh (with 0.44 of a layer, against the measured 0.5), and the mean absolute error was 0.18 eV (20% of the mean size) in rev-vdW-DF2, 0.33 (37%) in r²SCAN+rVV10, 0.18 (21%) in optB88-vdW and 0.27 (30%) in RPBE. These are too few for a pass.", "A lower arrangement may exist. A fragment that is no step's reactant has seldom had such a start.", "Of 161 random states and tops on covered faces, a search twice as long from another seed found one lower by over 0.1 eV for 29 (18%), by 1.12 eV at most, and only a higher one for 25. It found one for 1 of the 2 that had none.", "In 14 random cases with no spin in the narrower cells, VASP's r²SCAN+rVV10 gave the saddles' heights over their two ends within 0.008 eV of this program's on average (1.0% of their mean size), and 0.04 eV at worst."], "search": "The learned potential PET-MAD relaxed 112 starts, and then 96 changes to the lowest. The starts brought the free molecule down onto the layer, and as that could bond its centre to the surface, 72 more were docked. Another learned potential relaxed the lowest again, with more starts. DFT relaxed 4 of the proposed structures.", "reaction": "Ir(hfac)(CO)2(g) → Ir(hfac)(CO)2*", "its_energy_eV": {"covered": {"rev-vdW-DF2": -3.41, "r²SCAN+rVV10": -4.37, "optB88-vdW": -3.48, "signs": "agree"}, "clean": {"rev-vdW-DF2": -2.85, "r²SCAN+rVV10": -3.62, "optB88-vdW": -2.84, "RPBE": -0.07}}, "rise_from_the_clean_face_eV": {"rev-vdW-DF2": -0.56, "r²SCAN+rVV10": -0.76, "optB88-vdW": -0.64, "signs": "agree"}, "in_rev-vdW-DF2": {"bonded": "Ir to 1 Si; C to 1 Si (×2); O to 1 Si", "bonded_on_the_clean_face": "Ir to 3 Ir; C to 1 Ir (×4)", "bonds_to_the_slab_Å": {"Ir1–Si(l)": [2.34], "C7–Si(l)": [2.03], "C8–Si(l)": [1.93], "O11–Si(l)": [1.64]}, "own_bonds_Å": {"Ir1–C2": 1.88, "C2–O3": 1.15, "Ir1–C4": 1.96, "C4–O5": 1.14, "Ir1–O6": 1.99, "O6–C7": 1.39, "C7–C8": 1.56, "Ir1–C10": 2.14, "C8–C10": 1.58, "C10–O11": 1.44, "C10–C12": 1.55, "C12–F13": 1.35, "C12–F14": 1.35, "C12–F15": 1.36, "C7–C16": 1.54, "C16–F17": 1.35, "C16–F18": 1.35, "C16–F19": 1.36}, "bader_charge_e": -2.58, "bader_charges_e": {"Ir1": 0.4, "C2": 0.97, "O3": -1.09, "C4": 1.01, "O5": -1.08, "O6": -0.99, "C7": 0.07, "C8": -0.63, "C10": 0.33, "O11": -1.35, "C12": 1.74, "F13": -0.63, "F14": -0.63, "F15": -0.62, "C16": 1.74, "F17": -0.64, "F18": -0.62, "F19": -0.64}, "work_function_eV": {"the_layer_alone": 5.2, "with_it": 5.27}, "structure_Å": "Ir1 0.00 0.00 4.01; C2 1.20 -1.40 4.37; O3 1.96 -2.23 4.60; C4 -1.53 -1.14 4.43; O5 -2.38 -1.81 4.80; O6 -1.13 1.63 3.97; C7 -0.59 2.85 3.57; C8 0.97 2.84 3.51; H9 1.38 3.65 4.14; C10 1.57 1.46 3.98; O11 2.77 1.10 3.29; C12 2.09 1.60 5.44; F13 2.78 0.51 5.83; F14 1.06 1.76 6.31; F15 2.91 2.67 5.59; C16 -1.09 3.93 4.54; F17 -2.44 3.99 4.56; F18 -0.69 3.73 5.81; F19 -0.62 5.16 4.17; Si(l) 0.01 -0.58 1.74; Si(l) -1.34 3.16 1.72; Si(l) 1.47 3.29 1.69; Si(l) 2.93 0.89 1.67"}, "notes_on_the_results": {"doubts": ["Ir(hfac)(CO)2* moves an atom of the slab or the layer by 1.46 Å, so it doesn't simply lie on the face as that was cut."]}, "run_times": ["a search for a fragment's layers with the learned potential PET-MAD (179 atoms): 1,794 s on 16 vCPUs (AMD EPYC).", "anneals by molecular dynamics, and relaxations with a learned potential, and not DFT (162 atoms): 103 s on one shared H100.", "relaxations with a learned potential, and not DFT, 2 runs (162 to 181 atoms): 1 to 37 s each on one shared H100.", "rev-vdW-DF2 relaxation of a slab in our DFT code, 9 runs (162 to 181 atoms): 174 to 1,276 s each on 16 vCPUs (AMD EPYC, Intel Xeon).", "a run of our DFT code that needed more memory, 3 runs (162 to 181 atoms): 248 to 474 s each on 16 vCPUs (AMD EPYC, Intel Xeon).", "rev-vdW-DF2 single point on a slab in our DFT code, with a search for lower electronic states, 3 runs (162 to 181 atoms): 625 to 1,292 s each on 32 vCPUs (AMD EPYC, Intel Xeon).", "a search for a fragment's poses with the learned potential PET-MAD (181 atoms): 4,191 s on 16 vCPUs (Intel Xeon).", "r²SCAN+rVV10 single point on a slab in our DFT code, with a search for lower electronic states, 2 runs (162 to 181 atoms): 712 to 1,863 s each on 16 vCPUs (AMD EPYC, Intel Xeon).", "optB88-vdW single point on a slab in our DFT code, with a search for lower electronic states, 2 runs (162 to 181 atoms): 249 to 689 s each on 16 vCPUs (AMD EPYC, Intel Xeon).", "RPBE single point on a slab in our DFT code, with a search for lower electronic states, 2 runs (162 to 181 atoms): 132 to 438 s each on 16 vCPUs (AMD EPYC, Intel Xeon).", "rev-vdW-DF2 single point on a slab in our DFT code, with a search for lower electronic states (162 atoms): 105 s on 16 vCPUs (AMD EPYC).", "rev-vdW-DF2 force constants of an adsorbate by finite differences in our DFT code, 4 runs (181 atoms): 1,481 to 3,371 s each on 16 vCPUs (AMD EPYC, Intel Xeon)."]}